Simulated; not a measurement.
{"formula": "Fr2CdZn3F12", "space_group": "R-3m", "property": "relaxed structure and formation energy", "method": {"name": "r²SCAN", "program": "dft", "known_error": "On oxides and halides in our tests, it missed measured formation enthalpies by 0.07 eV per atom and volumes by 1% on average."}, "notes": ["A learned potential took the relaxation's first steps, and DFT finished it. No distortion of lower symmetry was looked for, except any that an order of spins or orbitals brings, so the crystal may be unstable against one.", "The values with spin–orbit coupling rest on a further run, with no atom moved and the spins started along c. All the others leave it out.", "The hull is built from a list of measured and predicted phases of these elements, in the same method. Most of those were relaxed by a learned potential and then loosely by DFT, which in a few left the potential's cell as it was.", "The states at the Fermi level are averaged over about 0.1 eV.", "A label such as F1 counts that element's sites, in the structure's order.", "Our list of phases has no other structure of this formula, so none was compared.", "Nearly all the compounds of Fr from which the hull is built are copies of like elements' compounds, so a missing competing phase is likelier than usual.", "Francium has no stable isotope, so this crystal is radioactive.", "Without a U, r²SCAN can turn an insulating oxide or halide with moments into a metal.", "r²SCAN can give a metal moments that are too large, or that the real one lacks, and can choose the wrong order."], "caution": "Some of these results are doubtful; see the notes after them.", "values": {"formation_energy_eV_per_atom": -2.429, "energy_above_hull_meV_per_atom": 0, "band_gap_eV": 0.0, "states_at_fermi_level_per_eV_per_atom": 0.23, "unenhanced_sommerfeld_coefficient_mJ_per_K2_per_mol_of_atoms": 0.54, "density_g_per_cm3": 5.57, "volume_Å3_per_atom": 16.28, "magnetic_order": "ferromagnetic", "kind_of_order_is_decided_in_this_method": false, "net_moment_μB_per_formula_unit": 2.0, "formation_energy_with_spin_orbit_eV_per_atom": -2.428, "band_gap_with_spin_orbit_eV": 0.0, "states_at_fermi_level_with_spin_orbit_per_eV_per_atom": 0.23, "dimensions_of_bonding": 3, "is_polar": false, "nearest_neighbours_Å": {"Zn–F": 1.94, "Cd–F": 2.19, "Fr–F": 3.19}, "neighbours": {"Fr": "15 F at 3.19 to 3.73 Å [3 more F at 4.11 Å]", "Cd": "6 F at 2.19 Å [CdF₆ octahedron, angles 85 to 95°]", "Zn": "6 F (2 at 1.94 and 4 at 1.96 Å) [ZnF₆ octahedron, angles 87 to 93°]", "F1": "2 Zn at 1.96 Å (143° apart) and 2 Fr at 3.27 and 3.55 Å", "F2": "1 Zn at 1.94 Å, 1 Cd at 2.19 Å (Zn–F–Cd 130°) and 3 Fr (1 at 3.19 and 2 at 3.73 Å)"}, "shortest_distances_of_other_pairs_Å": {"Zn–Zn": 3.71, "Cd–Zn": 3.74}, "lowest_mixture_of_other_formulas": [{"formula": "FrZn3F9", "space_group": "P6/mmm", "share_of_atoms": 0.481, "formation_energy_eV_per_atom": -2.287, "structure_is_by_analogy": true}, {"formula": "Fr2ZnF5", "space_group": "P4/mmm", "share_of_atoms": 0.296, "formation_energy_eV_per_atom": -2.501, "structure_is_by_analogy": true}, {"formula": "CdF2", "space_group": "Fm-3m", "share_of_atoms": 0.167, "formation_energy_eV_per_atom": -2.495, "structure_is_from": "the Materials Project"}, {"formula": "ZnF2", "space_group": "P4_2/mnm", "share_of_atoms": 0.056, "formation_energy_eV_per_atom": -2.591, "structure_is_from": "the Materials Project"}], "energy_above_that_mixture_meV_per_atom": -27}, "structure": {"cell": {"a": 7.427, "c": 18.409}, "sites": [["Fr", "6c", 0, 0, 0.3833], ["Cd", "3a", 0, 0, 0], ["Zn", "9d", 0.5, 0, 0.5], ["F", "18h", 0.1278, 0.8722, 0.1786], ["F", "18h", 0.1449, 0.8551, 0.9374]], "relaxed_in": "r²SCAN", "before_relaxation": {"source": "a guess, made by putting other elements into another crystal's structure, with its cell estimated from like compounds, by learned potentials and a fit to DFT's volumes", "space_group": "R-3m", "cell": {"a": 7.43, "c": 18.525}, "sites": [["Fr", "6c", 0, 0, 0.3819], ["Cd", "3a", 0, 0, 0], ["Zn", "9d", 0.5, 0, 0.5], ["F", "18h", 0.1285, 0.8715, 0.1786], ["F", "18h", 0.1451, 0.8549, 0.9385]]}}, "notes_on_the_results": {"notes": ["Through its 6 F, Cd shares corners with 6 Zn. Through its 6 F, Zn shares corners with 2 Cd and 4 Zn (Zn–F–Zn 143°). That count leaves out Fr.", "The formation energy is relative to bcc Fr (a calculated form, as the solid has never been made), hcp Cd, hcp Zn and F₂ molecules.", "The relaxed crystal is itself among the listed phases, one built by analogy with a form of Cs₂CdZn₃F₁₂.", "The magnetic order is undecided, since the lowest states are too close to rank with confidence.", "Its Fermi level lies about 0.6 eV below a gap of about 4.9 eV, with 2 holes between them for every 18 atoms."]}, "run_times": {"relaxation_and_ground_state": ["The learned potential PET-MAD, first guess at the structure, which DFT may not use (18 atoms): 22 s on 4 vCPUs (Intel Xeon).", "r²SCAN single point, 3 runs (18 atoms): from 10 s (4×4×4 k-mesh, light settings) to 33 s (3×3×3 k-mesh, spin-polarised) on 4 vCPUs (AMD EPYC), summing to 68 s.", "r²SCAN single point, 9 runs (spin-polarised): from 11 s to 2.7 min (both of those: 36 atoms, 32 k-points, light settings) on 16 vCPUs, summing to 8.7 min.", "r²SCAN relaxation (18 atoms, 5×5×5 k-mesh, spin-polarised, 8 steps): 2.2 min on 16 vCPUs (Intel Xeon).", "r²SCAN single point with band energies, 2 runs (18 atoms, 400 k-points, spin-polarised): 56 s (bands at 4 k-points) and 83 s (bands at 101 k-points) on 16 vCPUs (Intel Xeon).", "r²SCAN single point with density of states (18 atoms, 4×4×4 k-mesh, 8×8×8 k-mesh for the density of states, spin-polarised): 41 s on 16 vCPUs (Intel Xeon).", "r²SCAN+SOC single point with density of states (18 atoms, 4×4×4 k-mesh, 8×8×8 k-mesh for the density of states): 1.8 min on 16 vCPUs (AMD EPYC).", "Together these used 4.3 vCPU-hours."]}}